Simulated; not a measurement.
{"formula": "BaPd5Ga2", "space_group": "Immm", "property": "Bader charges", "method": {"name": "r²SCAN, with Bader's analysis of the density", "program": "our DFT code", "known_error": "In our tests on over 100 crystals, our DFT code's and VASP's mean charges of an element differed by 0.01 e in the median, and by about 0.3 e at most, in perchlorates, where our DFT code's match a calculation with all the electrons."}, "notes": ["Sites are numbered by element in the order of the structure's list, and are given only where an element's atoms differ by 0.05 e or more.", "A Bader charge is not an oxidation state: in a salt it's usually smaller, and in an alloy it also counts how the atoms share the space.", "Our own script averages the atoms' charges, and gives any maximum of the density on a bond between two like atoms of a non-metal or metalloid to those atoms.", "Electrons between the atoms, as in an electride, count as an atom's unless the density has a maximum there."], "structure": {"cell": {"a": 4.039, "b": 7.116, "c": 10.317}, "sites": [["Ba", "2a", 0, 0, 0], ["Pd", "2d", 0.5, 0, 0.5], ["Pd", "8l", 0, 0.1927, 0.3498], ["Ga", "4j", 0.5, 0, 0.2664]], "relaxed_in": "r²SCAN", "starting_structure": "a calculated one from the Alexandria database"}, "values": {"mean_charges_e": {"Ba": 1.28, "Pd": -0.45, "Ga": 0.47}, "charges_of_unlike_sites_e": {"Pd1": -0.4, "Pd2": -0.46}, "mean_basin_volumes_Å3": {"Ba": 24.4, "Pd": 19.4, "Ga": 13.4}}, "ground_state": {"method": "r²SCAN", "program": "our DFT code", "energy_above_hull_meV_per_atom": 27, "magnetic_order": "none"}, "run_times": {"this_property": ["Our DFT code, r²SCAN single point with Bader charges (8 atoms, 576 k-points): 35 s on 4 vCPUs (AMD EPYC)."]}}